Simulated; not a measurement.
{"formula": "Sc2Co3Cu", "space_group": "R-3m", "property": "optical response and colour of a metal", "method": {"name": "r²SCAN", "program": "dft", "known_error": "In our tests on 21 metals, its reflectance near 633 nm missed the measured one by 4 percentage points in the median, but by 19 to 28 in copper, TiN and AuAl₂, and in an earlier test by 38 in VN."}, "notes": ["The spectrum is that of independent particles, without local fields or spin–orbit coupling. The free electrons' damping isn't calculated, but taken as 0.1 eV. The transitions between bands are smeared by 0.1 eV, and their lifetimes, which would smooth peaks and dips, are left out.", "A reflectance is a flat surface's at normal incidence, and the colour is that of its mirror reflection in daylight. They and ε are means over polarisations. The film is free-standing and has that mean ε, and the sunlight is AM1.5G. The sphere is far smaller than the wavelength, and a value for a range is a mean over photon energy.", "These are the figures of the magnetic order that is given, and can change much with that order. The plasma energy and colour can be far off if the moments are false.", "The lowest plasmon is taken as the first energy at which ε₁ rises through zero with an ε₂ under 2, or under 5 if that zero is sharp. The strongest peak of energy loss can lie far higher. Over 8 eV ε₁ often grazes zero, so the plasmon can be many eV wide, and another zero could have counted. Its energy hasn't been tested against measurement.", "The remaining notes are on the crystal's structure and ground state.", "r²SCAN can give a metal moments that are too large, or that the real one lacks, and can choose the wrong order."], "structure": {"cell": {"a": 4.828, "c": 12.523}, "sites": [["Sc", "6c", 0, 0, 0.3817], ["Co", "9d", 0.5, 0, 0.5], ["Cu", "3a", 0, 0, 0]], "relaxed_in": "r²SCAN", "starting_structure": "a calculated one, made by putting other elements into a structure from the Materials Project or the Crystallography Open Database and relaxing it with the learned potential PET-OMat"}, "values": {"unscreened_plasma_energy_of_free_electrons_eV": 3.82, "least_unscreened_plasma_energy_over_polarisations_eV": 3.75, "polarisation_of_plasmon_and_onset": "none, as they are those of the mean ε", "lowest_plasmon_eV": 13.91, "interband_onset_eV": null, "reflectance_percent": {"450 nm": 53, "550 nm": 57, "633 nm": 59, "650 nm": 59}, "permittivity_at_633_nm": {"ε1": -4.1, "ε2": 22}, "interband_ε2": {"0.5 eV": 41, "0.75 eV": 39, "1 eV": 49, "1.25 eV": 37, "1.5 eV": 31, "2 eV": 22, "3 eV": 15, "5 eV": 8.1}, "plasmonic_quality_−ε1/ε2_at_633_nm": 0.18, "colour_CIELAB": {"L*": 80, "a*": 1, "b*": 3, "C*": 3}, "sunlight_absorbed_by_an_opaque_piece_percent": 39, "daylight_through_a_10_nm_film_percent": 23, "width_of_hyperbolic_range_eV": 0.0, "absorption_of_a_small_sphere_in_water_um2_per_um3": {"400 to 700 nm": 15, "700 to 1350 nm": 4.3}, "mean_interband_ε2_from_800_to_2500_nm": 40}, "ground_state": {"method": "r²SCAN", "program": "dft", "energy_above_hull_meV_per_atom": 0, "magnetic_order": "ferromagnetic"}, "notes_on_the_results": {"notes": ["The free electrons' plasma energy is 3.82 eV (3.7 across c and 4.0 along c). The mean ε₁ first rises through zero at 0.68 eV, but with an ε₂ of 42 that is too damped to count as a plasmon. The lowest zero that is sharp, or has little loss, is the plasmon at 13.91 eV.", "Up to 8 eV, the mean ε₂ of the transitions between bands has a local peak of 49 at 1.0 eV. It is already over 1 at 0.3 eV, the lowest energy that is looked at, so no onset is given. A clear window, in which it stays under 1 just above the plasmon, is looked for only where the plasmon lies under 5 eV.", "The absorption of a small sphere of it in water has no strong, clear peak between 0.5 and 5 eV, but rises to 66 μm² per μm³ by 5 eV. The sphere's plasmon needs ε₁ near −3.5 and a small ε₂.", "From 0.61 eV to 1.10 eV, ε₁ is negative for one polarisation and positive for another. But to count as hyperbolic it has to be larger in size than ε₂ in both, and no such range is 0.05 eV wide. Within that stretch it comes nearest at 0.71 eV, where ε is 13 + 38i across c and −16 + 50i along c."]}, "run_times": {"this_property": ["r²SCAN single point with independent-particle optics (6 atoms, 1,200 k-points, 102 bands, k·p interpolation between the k-points, spin-polarised): 2.3 min on 4 vCPUs (AMD EPYC)."]}}